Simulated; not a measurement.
{"formula": "Y3Ag3TiSe8", "space_group": "R-3m", "property": "phonon spectrum", "method": {"name": "harmonic phonons by finite displacements in r²SCAN+rVV10", "program": "Our DFT code for the forces and phonopy 4.13 for the interpolation, with our own scripts for the force constants and sums", "known_error": "In our tests of r²SCAN, 11 of 136 crystals with a measured structure had an imaginary mode, and in 7 crystals whose lowest mode was at 20i to 73i cm⁻¹, VASP's lay within 9 cm⁻¹ of it."}, "notes": ["The force constants are from frozen waves at 4 distinct wavevectors, on a superlattice that is at least 16 Å across.", "The LO–TO splitting is from Born charges and ε∞ found by perturbation theory in our DFT code with r²SCAN.", "The optical frequencies at Γ are without the shift of the longitudinal modes.", "The zone's boundary is listed only where a wave doubles the cell.", "The dispersion's lines are in the reciprocal axes of the conventional cell, and run from Γ up to the wave that doubles the primitive cell. A point with * is interpolated, which is least sure for the lowest branches, and can make a real mode imaginary. At ζ = 0 the longitudinal modes have their shift for that direction.", "A negative frequency is an imaginary one.", "Wavevectors q are in the reciprocal axes of the conventional cell.", "The remaining notes are on the crystal's structure and ground state.", "r²SCAN+rVV10 puts Cu's and Ag's filled d levels too high, so such a compound's gap is typically 0.6 to 1.1 eV too narrow, and can close."], "caution": "Some of these results are doubtful; see the notes after them.", "structure": {"cell": {"a": 8.063, "c": 19.621}, "sites": [["Ag", "9d", 0.5, 0, 0.5], ["Y", "9e", 0.5, 0, 0], ["Ti", "3a", 0, 0, 0], ["Se", "6c", 0, 0, 0.2502], ["Se", "18h", 0.1537, 0.8463, 0.0767]], "relaxed_in": "r²SCAN+rVV10", "starting_structure": "a calculated one from the Alexandria database"}, "values": {"has_imaginary_modes": true, "most_imaginary_frequency_cm-1": -18, "most_imaginary_at": "Γ", "highest_frequency_cm-1": 246, "optical_frequencies_at_gamma_cm-1": [-18, -18, 13, 34, 34, 40, 46, 46, 62, 73, 73, 74, 83, 89, 89, 108, 108, 113, 113, 120, 127, 127, 130, 131, 131, 134, 135, 135, 156, 156, 161, 166, 167, 180, 180, 181, 183, 183, 208, 226, 227, 227], "highest_longitudinal_frequency_at_gamma_cm-1": 246, "frequencies_at_zone_boundary_cm-1": {"q = (0, 1/2, 1)": [9, 21, 28, 28, 31, 43, 44, 47, 53, 56, 57, 68, 74, 78, 82, 87, 107, 107, 108, 112, 112, 119, 123, 129, 131, 132, 134, 149, 152, 156, 158, 160, 162, 163, 168, 171, 172, 176, 179, 186, 200, 206, 210, 212, 213], "q = (0, 0, 3/2)": [22, 22, 26, 41, 41, 44, 44, 52, 59, 59, 59, 59, 69, 73, 74, 74, 76, 76, 101, 103, 103, 117, 117, 124, 124, 135, 135, 141, 149, 149, 152, 154, 154, 158, 163, 164, 176, 180, 180, 182, 182, 204, 213, 213, 246], "q = (1/2, 0, 1/2)": [26, 28, 36, 39, 40, 44, 44, 49, 51, 52, 52, 58, 62, 64, 67, 90, 103, 104, 104, 106, 114, 115, 120, 130, 139, 140, 140, 150, 152, 153, 156, 163, 164, 165, 167, 167, 173, 174, 177, 190, 191, 192, 202, 226, 239]}, "dispersion_cm-1": {"(ζ, 0, 0)": {"ζ = 0": [-18, -17, 0, 0, 0, 13, 34, 34, 40, 46, 46, 62, 73, 74, 81, 83, 89, 90, 108, 113, 113, 120, 126, 127, 127, 130, 131, 134, 135, 135, 141, 156, 161, 166, 167, 180, 180, 181, 183, 183, 208, 221, 226, 227, 236], "ζ = 3/4*": [24, 28, 32, 34, 39, 41, 46, 47, 53, 61, 61, 63, 64, 69, 72, 75, 91, 92, 101, 108, 117, 117, 122, 129, 136, 137, 140, 142, 142, 144, 155, 160, 163, 164, 167, 168, 175, 175, 178, 178, 182, 203, 211, 224, 234], "ζ = 3/2": [9, 21, 28, 28, 31, 43, 44, 47, 53, 56, 57, 68, 74, 78, 82, 87, 107, 107, 108, 112, 112, 119, 123, 129, 131, 132, 134, 149, 152, 156, 158, 160, 162, 163, 168, 171, 172, 176, 179, 186, 200, 206, 210, 212, 213]}, "(ζ, ζ, 0)": {"ζ = 0": [-18, -17, 0, 0, 0, 13, 34, 34, 40, 46, 46, 62, 73, 74, 81, 83, 89, 90, 108, 113, 113, 120, 126, 127, 127, 130, 131, 134, 135, 135, 141, 156, 161, 166, 167, 180, 180, 181, 183, 183, 208, 221, 226, 227, 236], "ζ = 1/3*": [14, 22, 32, 33, 42, 46, 47, 47, 51, 52, 58, 64, 70, 74, 76, 82, 102, 103, 109, 110, 116, 121, 121, 133, 135, 141, 144, 145, 147, 159, 160, 162, 163, 163, 167, 169, 172, 176, 178, 190, 192, 199, 207, 217, 225], "ζ = 1/2": [9, 21, 28, 28, 31, 43, 44, 47, 53, 56, 57, 68, 74, 78, 82, 87, 107, 107, 108, 112, 112, 119, 123, 129, 131, 132, 134, 149, 152, 156, 158, 160, 162, 163, 168, 171, 172, 176, 179, 186, 200, 206, 210, 212, 213]}, "(0, 0, ζ)": {"ζ = 0": [-18, -18, 0, 0, 0, 13, 34, 34, 40, 46, 46, 62, 73, 73, 83, 89, 89, 89, 108, 108, 113, 113, 121, 127, 127, 130, 131, 131, 134, 135, 135, 156, 156, 161, 166, 167, 180, 180, 181, 183, 183, 219, 227, 227, 246], "ζ = 3/4*": [15, 15, 20, 27, 27, 39, 39, 43, 46, 49, 49, 67, 69, 69, 80, 83, 83, 86, 105, 105, 109, 115, 115, 126, 126, 132, 132, 137, 142, 142, 143, 155, 155, 160, 165, 166, 178, 180, 180, 183, 183, 212, 220, 220, 246], "ζ = 3/2": [22, 22, 26, 41, 41, 44, 44, 52, 59, 59, 59, 59, 69, 73, 74, 74, 76, 76, 101, 103, 103, 117, 117, 124, 124, 135, 135, 141, 149, 149, 152, 154, 154, 158, 163, 164, 176, 180, 180, 182, 182, 204, 213, 213, 246]}}, "density_of_states": {"bin_width_cm-1": 20, "percent_of_modes": [2, 10, 12, 10, 5, 11, 11, 10, 17, 5, 5, 3, 0], "percent_imaginary": 0.1}, "mean_frequency_cm-1": null, "zero_point_energy_meV_per_atom": null, "vibrational_entropy_J_per_K_mol_atoms": null, "isochoric_heat_capacity_J_per_K_mol_atoms": null}, "ground_state": {"method": "r²SCAN+rVV10", "program": "our DFT code", "energy_above_hull_meV_per_atom": 77, "magnetic_order": "none"}, "notes_on_the_results": {"notes": ["There are imaginary modes at 1 of the 4 wavevectors that were calculated. The lowest calculated mode is 18i cm⁻¹ at Γ. It has 53% of its kinetic energy on Ag, 24% on Y and 22% on Se. Ag moves furthest. So the crystal would probably distort at 0 K, unless zero-point motion prevents it. Heat can make such a structure stable, which harmonic phonons can't show.", "The sums over the modes don't count as values, since they need every mode to be real. With every imaginary mode, which is 0.1% of all, taken as a real one of the same size, the sums over the zone give a mean frequency of 117 cm⁻¹, a zero-point energy of 21.8 meV per atom, and at 298 K an entropy of 44.1 and a heat capacity of 24.1 J/(K·mol of atoms)."]}, "run_times": {"this_property": ["Our DFT code, r²SCAN+rVV10 single point, 50 runs: from 14 s (15 atoms, 6×6×6 k-mesh) to 5.4 min (30 atoms, 108 k-points) on 16 vCPUs, summing to 68 min.", "Our DFT code, r²SCAN DFPT permittivity and Born charges with their ground state (15 atoms, 5×5×5 k-mesh, further k-points of its own for the field's response): 99 s on 16 vCPUs (AMD EPYC).", "phonopy, phonon spectrum and thermal properties from given force constants (15 atoms): 3 s on 4 vCPUs (AMD EPYC).", "phonopy, phonon density of states from given force constants (15 atoms): 2 s on 4 vCPUs (AMD EPYC).", "phonopy, phonon dispersion from given force constants (15 atoms): 2 s on 4 vCPUs (AMD EPYC).", "Together these used 19 vCPU-hours."]}}